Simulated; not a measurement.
{"formula": "Na2Sb2(C2O4)F6", "space_group": "C2/c", "property": "electric field gradients and quadrupole couplings", "method": {"name": "r²SCAN", "program": "dft", "known_error": "In our tests on 74 crystals, 83 quadrupole couplings of various elements lay typically 10% from the measured ones, and within 25% four times in five, though small ones can be far off."}, "notes": ["The gradients are for atoms at rest. Vzz is the tensor's principal value of largest size. A coupling is the size of eQVzz/h, for the isotope's tabulated quadrupole moment Q (Stone, IAEA, INDC(NDS)-0833, 2021). A site's number counts its element's sites in the structure's order.", "Spin–orbit coupling is left out, which can move the gradients at and beside Sb. In our tests it moved some heavy elements' by next to nothing, and Bi's in Bi₂Se₃ by over half.", "The remaining notes are on the crystal's structure and ground state.", "The gap in r²SCAN is typically 20 to 30% too narrow, by our tests."], "caution": "Some of these results are doubtful; see the notes after them.", "values": {"sites": {"Na": {"Vzz_1e21_V_per_m2": -0.73, "asymmetry": 0.63, "isotope": "23Na", "quadrupole_coupling_size_MHz": 1.84, "highest_NQR_line_MHz": 0.978}, "Sb": {"Vzz_1e21_V_per_m2": -31.0, "asymmetry": 0.14, "Vzz_axis": "at 40° to its shortest bond (to F)", "isotope": "121Sb", "quadrupole_coupling_size_MHz": 406, "highest_NQR_line_MHz": 121}, "C": {"Vzz_1e21_V_per_m2": 3.7, "asymmetry": 0.3}, "O1": {"Vzz_1e21_V_per_m2": -12.4, "asymmetry": 0.42, "isotope": "17O", "quadrupole_coupling_size_MHz": 7.67, "highest_NQR_line_MHz": 2.23}, "O2": {"Vzz_1e21_V_per_m2": -10.4, "asymmetry": 0.89, "isotope": "17O", "quadrupole_coupling_size_MHz": 6.47, "highest_NQR_line_MHz": 1.74}, "F1": {"Vzz_1e21_V_per_m2": 12.7, "asymmetry": 0.27}, "F2": {"Vzz_1e21_V_per_m2": 9.89, "asymmetry": 0.09}, "F3": {"Vzz_1e21_V_per_m2": 10.7, "asymmetry": 0.17}}}, "structure": {"cell": {"a": 17.191, "b": 6.349, "c": 8.217, "beta": 97.93}, "sites": [["Na", "8f", 0.2094, 0.1151, 0.3225], ["Sb", "8f", 0.1055, 0.3772, 0.8901], ["C", "8f", 0.0322, 0.0729, 0.4719], ["O", "8f", 0.0288, 0.2641, 0.5045], ["O", "8f", 0.0833, 0.0131, 0.897], ["F", "8f", 0.1335, 0.3079, 0.1223], ["F", "8f", 0.1925, 0.411, 0.4564], ["F", "8f", 0.1966, 0.2338, 0.8116]], "relaxed_in": "r²SCAN", "starting_structure": "a measured one from the Crystallography Open Database"}, "ground_state": {"method": "r²SCAN", "program": "dft", "energy_above_hull_meV_per_atom": 29, "magnetic_order": "none"}, "notes_on_the_results": {"notes": ["Among the atoms of Sb, Vzz lies along 2 different directions.", "By Löwdin's projections, Sb's p orbital along the axis of Vzz holds 0.66 electrons, and the two across it 0.44 each on average. These counts move charge from anions to cations, so they compare only between sites with like neighbours, and to about 0.03 electron. In our tests such counts followed large changes of a gradient, but not always those of about 10%.", "Where the asymmetry is near 1, Vzz's sign and axis say little."]}, "run_times": {"this_property": ["r²SCAN single point with electric field gradients (32 atoms, 100 k-points): 17 s on 16 vCPUs (AMD EPYC).", "r²SCAN single point (32 atoms, 100 k-points): 20 s on 16 vCPUs (AMD EPYC).", "Together these used 9.9 vCPU-minutes."]}}